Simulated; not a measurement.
{"formula": "TiAs2Te6", "space_group": "C2/m", "property": "plasma frequency and Fermi velocity", "method": {"name": "r²SCAN+rVV10", "program": "The DFT code and BoltzTraP2 26.3.1", "known_error": "In our tests on 28 metals, its plasma frequencies missed the measured ones by 13% in the median and were mostly too high, most of all in the magnets Fe and FeSn, at 1.7 and 2.6 times the measured."}, "notes": ["BoltzTraP2 interpolated the bands from 1667 irreducible k-points. The sums over the Fermi surface are at 300 K, without spin–orbit coupling. The plasma frequency is Drude's, unscreened. All electrons are taken to have one mean free path λ, which isn't calculated. Correlations that make electrons heavier are left out."], "structure": {"cell": {"a": 14.411, "b": 3.766, "c": 9.519, "beta": 101.78}, "sites": [["Ti", "2a", 0, 0, 0], ["As", "4i", 0.3297, 0, 0.6628], ["Te", "4i", 0.0157, 0, 0.2958], ["Te", "4i", 0.3168, 0, 0.3587], ["Te", "4i", 0.3579, 0, 0.9728]], "relaxed_in": "r²SCAN+rVV10", "starting_structure": "a calculated one from the Alexandria database"}, "values": {"plasma_frequency_eV": 3.52, "rms_fermi_velocity_1e5_m_per_s": 5.58, "resistivity_times_mean_free_path_1e-16_ohm_m2": 24.0, "lowest_plasma_frequency_eV": 2.24, "highest_plasma_frequency_eV": 4.72, "resistivity_times_mean_free_path_along_best_axis_1e-16_ohm_m2": 14.2, "resistivity_times_mean_free_path_along_worst_axis_1e-16_ohm_m2": 52.6}, "ground_state": {"method": "r²SCAN+rVV10", "program": "dft", "energy_above_hull_meV_per_atom": 71, "magnetic_order": "none"}, "notes_on_the_results": {"notes": ["The plasma frequency is 4.72 eV along b, 3.14 at 2° from a and 2.24 at 2° from the normal to the ab plane, with a root mean square of 3.52. On their own k-mesh, these sums have 0.43 states per eV and atom at the Fermi level.", "The resistivity times λ is 14.2 × 10⁻¹⁶ Ω m² along b, 28.0 along a and 52.6 normal to the ab plane, with a harmonic mean of 24.0."]}, "run_times": {"this_property": ["r²SCAN+rVV10 single point with band energies, 7 runs (9 atoms, 180 k-points): from 14 s (bands at 104 k-points) to 64 s (bands at 1,667 k-points) on 16 vCPUs (AMD EPYC), summing to 2.9 min.", "BoltzTraP2, band interpolation and Boltzmann transport, 4 runs (9 atoms, 6 bands): from 3 s (104 irreducible k-points) to 14 s (1,667 irreducible k-points) on 4 vCPUs (AMD EPYC), summing to 24 s.", "Together these used 47 vCPU-minutes."]}}